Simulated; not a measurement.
{"title": "H₂O breaking the Si–Si back bond of (*GeH)(*Si)₂Si(OH), with a second H₂O as the proton's relay, on Si₀.₅Ge₀.₅(100)-(2×1), with one H on each dimer atom, at site 6", "sort": "cleavage of a back bond", "process": "chemical etching, by neutral molecules or atoms in a vacuum, with no ions, light or solvent", "equation": "(*GeH)(*Si)₂Si(OH) + H₂O(g) + H₂O(g) → (*GeH)(*Si)Si(OH)₂ + *SiH + H₂O(g)", "notation": "A star marks an atom that is bound to the rest of the solid, a dot a dangling bond, and (g) one molecule or atom in the gas.", "surface": "Si₀.₅Ge₀.₅(100)-(2×1), with one H on each dimer atom. On the reacting Si atom, OH took the place of H.", "molecules": ["H₂O, water"], "series": [{"series": "A molecule breaks one of a surface atom's bonds (the etchant: H₂O; the surface: Si₀.₅Ge₀.₅(100)-(2×1), with one H on each dimer atom; the site: 6; the bond: to *Si (a back bond); the atom's end groups: (OH); the atom's bonds to the solid: 3)", "what_changes": "the proton's relay", "here": "H₂O"}, {"series": "A molecule breaks one of a surface atom's bonds (the etchant: H₂O; the proton's relay: H₂O; the surface: Si₀.₅Ge₀.₅(100)-(2×1), with one H on each dimer atom; the site: 6; the atom's end groups: (OH); the atom's bonds to the solid: 3; the kind of bond: one to the solid)", "what_changes": "the bond", "here": "to *Si (a back bond)"}, {"series": "A molecule breaks one of a surface atom's bonds (the etchant: H₂O; the proton's relay: H₂O; the atom's end groups: (OH); the atom's bonds to the solid: 3; the kind of bond: one to the solid)", "what_changes": "the surface and its site, and where an atom has unlike bonds the one that breaks", "here": "Si₀.₅Ge₀.₅(100)-(2×1), with one H on each dimer atom; site 6; (*GeH)(*Si)₂Si(OH); bond to *Si (a back bond)"}, {"series": "A molecule breaks one of a surface atom's bonds (the etchant: H₂O; the proton's relay: H₂O; the surface: Si₀.₅Ge₀.₅(100)-(2×1), with one H on each dimer atom; the site: 6; the atom's end groups at first: (OH); the kind of bond: one to the solid; the earlier steps' gas: H₂O)", "what_changes": "the number of earlier steps on that atom, and where an atom has unlike bonds the one that breaks", "here": "0, (*GeH)(*Si)₂Si(OH), bond to *Si (a back bond)"}], "method": {"slab": "The slab was cut from the bulk crystal, with 7 atomic layers and an H-capped back. The lowest 2 layers and their H are held. For this record DFT relaxed all but the 32 held atoms of the slab's 81 (Ge₂₈Si₂₈H₂₄O), in a periodic cell of 11.07 by 11.07 Å at 90° (1.22 nm²) that is 27.5 Å high. The cell's sides and the held atoms' places were set beforehand, with our DFT code, another plane-wave PAW code.", "dft": "Plane-wave PAW DFT in VASP 6.6.1, with a cutoff of 500 eV, a 2×2 mesh of k-points shifted from Γ by 0.5 and 0.5 of a step, Gaussian smearing of 0.01 eV and a dipole correction. Each gas is one molecule in a box, at the same cutoff. The PAW datasets are VASP's Ge_GW, H_GW, O_GW_new and Si, whose projectors are applied in real space on slabs. Structures were converged on r²SCAN+rVV10's own forces, to 0.03 eV/Å unless a doubt says otherwise, by our optimiser, in which a learned potential only chooses the next point. Each energy is then a single point from a fresh start, with its total moment held at a whole number. Where a closed shell on a slab had orbitals that polarise easily, or a narrow gap, a start with opposed moments was tried too, and a triplet if that won, if the gap was narrow or, in r²SCAN+rVV10, if one atom had filled and empty levels close together. A molecule with a small gap was tried at other total moments. Other methods began from r²SCAN+rVV10's moments, and on a slab kept an open shell's total. The lowest state is given, and that search can miss a lower one. The values in HSE06-D3(BJ), rev-vdW-DF2 and RPBE are such single points on r²SCAN+rVV10's structures, and not those methods' own minima or saddles. RPBE has no dispersion term, so can put a state that dispersion binds, as it does a large adsorbed molecule, far too high. Short launches in RPBE start each run, seed its spins, and print the charges of r²SCAN+rVV10's orbitals, which they then hold still. Their energies and forces, of which VASP can warn, aren't used. HSE06's exact exchange is on VASP's coarser grid (PRECFOCK = Fast), which by an estimate puts about 1% of such cases off by 0.02 to 0.05 eV, or over 10% of a small value.", "search": "Paths were searched with the potential PET-MAD (PET-MAD-S 1.6, learned from r²SCAN without spin), with D3(BJ) added. From 2 choices of reacting atoms it relaxed 179 poses with the bonds half made, tried to climb from 26 of them to saddles, and drove the bonds from 16 other starts, and found 26 paths, repeats included. 8 of the lowest paths were then tried in DFT. The record gives one that runs downhill from the gas if there is one, and otherwise the lowest, preferring those without side reactions. Each saddle has a negative curvature in DFT, and was followed down on both sides. A lower path, or another reaction altogether, may exist. Any barrier between the gas and the path's start wasn't searched for in DFT. Beside those counts, a second search from 39 new starts, with another learned potential, offered DFT two further paths. The path that is given came from it. The lowest product was also sought by a second search, from new starts. Adsorbed forms were then sought again, by 236 relaxations on PET-MAD, this time also keeping those in which a proton passes to a base. DFT relaxed none of the new forms.", "clusters": "A value “on a cluster” is the slab's in HSE06-D3(BJ), plus the named method's less HSE06-D3(BJ)'s on H20Ge2O3Si7, which is cut from each structure around the reacting atoms, with H on its 12 cut bonds. A gas is its own cluster. Those runs are PySCF's, all-electron and scalar-relativistic (X2C), with density fitting and no counterpoise correction. The functionals are in x2c-TZVPPall with added diffuse functions, and the VV10 and rVV10 terms are evaluated on densities that were converged without them. Whatever the cluster leaves out, such as most of a molecule's binding by dispersion, stays the hybrid's. As a test of the cut, the change from r²SCAN+rVV10 to HSE06-D3(BJ) in the barrier differs by 0.02 eV between cluster and slab, or 2% of that value. In six steps of deposition, ωB97M-V's values on a cluster lay a mean 0.07 eV (6%) from its values on the whole slab in our DFT code, mostly binding more, and 0.19 eV (25%) for one adsorption.", "zero_point_terms": "They are harmonic, from the vibrations of 17 atoms at and around the reacting bonds, with all the others held. DFT's are from central differences of 0.03 Å, which soften the turning of an X–H, so that a free H₂'s or HF's reads up to about 200i cm⁻¹. "}, "known_errors": ["Where 17 saddles from the same search were set against experiments, mostly for small molecules on silicon and metals, r²SCAN+rVV10's energy from the gas was off by 0.38 eV on average (70% of their mean size), and too low in 16. Against seven measured activation energies of eliminations from silanes, halodisilanes and germanes in the gas, r²SCAN+rVV10 with zero-point terms was off by 0.18 eV on average (8%), and missed our mark on the changes between like reactions (0.28 eV off, or about 100% of their mean size). On those molecules ωB97M-V (7%) and CCSD(T) (5%) met our marks. The highest step of one atom's removal didn't predict the measured activation energies of eight whole etches of Si and SiO₂, and missed our mark. Three of those, all by halogens or their atoms, had a stage for which no path to a stable product was found, and the other five were off by 0.8 eV on average (about 80%). These checks, and any counts of repeated searches, are from calculations in our DFT code, another code. The quickest 26 of 28 steps that were searched afresh in both codes had the same sort of outcome, though in one a search found only a part of the path. Their r²SCAN+rVV10 barriers and other energies differed by a mean 0.018 eV (under 2%), and by at most 0.05 eV but for two reaction energies (0.13 and 0.28 eV), whose searches probably found different products. The other 2 weren't compared.", "In a random 44 steps with a whole barrier, a harder search from another seed moved that by a mean 0.04 eV (3%), and lowered no highest saddle by over 0.05 eV, but in two it found only a barrier 0.3 or 0.5 eV (5 or 48%) higher. Of eight with a partial or stray path, it lowered one by 1.05 eV (75% of those barriers' mean). Of 11 with no barrier, it gave a saddle in one. ", "Energies are electronic ones, extrapolated to no smearing, with no zero-point, thermal or entropy terms and no spin–orbit coupling. They hold for this slab and coverage, and the slab's size wasn't varied for this case.", "A lower adsorbed form may still lie nearby. "], "doubts": ["The alloy is one random arrangement, with each layer half Ge and every dimer Si–Ge, whereas Ge gathers at a real face."], "reacting_bonds": {"mechanism_searched": "The reacting Si atom gains OH, and the Si atom from which it parts gains H. The proton goes by way of a second H₂O, which takes it and gives up one of its own.", "site_and_mechanism": "by a relay", "bonds_to_form": ["Si55–O82", "O85–H83", "Si48–H86"], "bonds_to_break": ["O82–H83", "O85–H86", "Si55–Si48"]}, "outcome": "One saddle was found on the path.", "values": [{"quantity": "barrier", "definition": "The energy of the saddle less that of the adsorbed complex. The path itself starts 0.34 eV above the latter, and no barrier between those two was calculated.", "eV": {"r²SCAN+rVV10": 1.55, "HSE06-D3(BJ)": 1.65, "rev-vdW-DF2": 1.5, "RPBE": 1.86, "ωB97M-V on a cluster": 1.7}, "agreement": "The slab's 3 methods with dispersion span 0.15 eV, or 10% of r²SCAN+rVV10's value.", "zero_point_term_to_add_eV": {"r²SCAN+rVV10": -0.13}}, {"quantity": "saddle's energy from the gas", "definition": "The energy of the saddle less that of the reactants apart. It's negative where the saddle lies below the gas's level.", "eV": {"r²SCAN+rVV10": 0.56, "HSE06-D3(BJ)": 0.75, "rev-vdW-DF2": 0.6, "RPBE": 1.58, "ωB97M-V on a cluster": 0.82}, "agreement": "The slab's 3 methods with dispersion agree on the sign, and span 0.19 eV, or 34% of r²SCAN+rVV10's value. RPBE, without dispersion, has the same sign as r²SCAN+rVV10.", "zero_point_term_to_add_eV": {"r²SCAN+rVV10": 0.07}}, {"quantity": "reverse barrier", "definition": "The energy of the saddle less that of the path's end.", "eV": {"r²SCAN+rVV10": 1.48, "HSE06-D3(BJ)": 1.43, "rev-vdW-DF2": 1.36, "RPBE": 1.46, "ωB97M-V on a cluster": 1.72}, "agreement": "The slab's 3 methods with dispersion span 0.12 eV, or 8% of r²SCAN+rVV10's value.", "zero_point_term_to_add_eV": {"r²SCAN+rVV10": -0.05}}, {"quantity": "adsorption energy", "definition": "The energy of the adsorbed complex less that of the reactants apart. It's negative where the gas binds, before it reacts. Only places near the reacting sites were searched.", "eV": {"r²SCAN+rVV10": -1.0, "HSE06-D3(BJ)": -0.9, "rev-vdW-DF2": -0.9, "RPBE": -0.28, "ωB97M-V on a cluster": -0.88}, "agreement": "The slab's 3 methods with dispersion agree on the sign, and span 0.10 eV, or 10% of r²SCAN+rVV10's value. RPBE, without dispersion, has the same sign as r²SCAN+rVV10.", "zero_point_term_to_add_eV": {"r²SCAN+rVV10": 0.2}}, {"quantity": "reaction energy", "definition": "The energy of the products apart less that of the reactants apart. It's negative where the step releases energy. The surface after was relaxed from this path's end, and may not be in its lowest form.", "eV": {"r²SCAN+rVV10": -0.5, "HSE06-D3(BJ)": -0.31, "rev-vdW-DF2": -0.39, "RPBE": 0.06, "ωB97M-V on a cluster": -0.51}, "agreement": "The slab's 3 methods with dispersion agree on the sign, and span 0.19 eV, or 38% of r²SCAN+rVV10's value. RPBE, without dispersion, has the opposite sign to r²SCAN+rVV10.", "zero_point_term_to_add_eV": {"r²SCAN+rVV10": 0.02}}, {"quantity": "reaction energy before anything leaves", "definition": "The energy of the path's end less that of the reactants apart.", "eV": {"r²SCAN+rVV10": -0.92, "HSE06-D3(BJ)": -0.68, "rev-vdW-DF2": -0.76, "RPBE": 0.12, "ωB97M-V on a cluster": -0.9}, "agreement": "The slab's 3 methods with dispersion agree on the sign, and span 0.24 eV, or 26% of r²SCAN+rVV10's value. RPBE, without dispersion, has the opposite sign to r²SCAN+rVV10.", "zero_point_term_to_add_eV": {"r²SCAN+rVV10": 0.11}}, {"quantity": "desorption energy of what leaves", "definition": "The energy of the products apart less that of the path's end. It includes the surface's relaxation afterwards, and no barrier to it was searched for.", "eV": {"r²SCAN+rVV10": 0.42, "HSE06-D3(BJ)": 0.37, "rev-vdW-DF2": 0.37, "RPBE": -0.06, "ωB97M-V on a cluster": 0.38}, "agreement": "The slab's 3 methods with dispersion agree on the sign, and span 0.05 eV, or 12% of r²SCAN+rVV10's value. RPBE, without dispersion, has the opposite sign to r²SCAN+rVV10.", "zero_point_term_to_add_eV": {"r²SCAN+rVV10": -0.09}}], "rate_constants": {"about": "log₁₀ of rates in s⁻¹ over one saddle at one site, by harmonic transition-state theory. Each takes its method's energies, and r²SCAN+rVV10's quantum vibrations of the atoms that the zero-point terms cover, with those under 50 cm⁻¹ raised to that. The spread is that of the methods with dispersion. It isn't the whole error, since tunnelling, other paths, anharmonic motion and the other atoms' entropy are left out. None is given where a barrier is too low for the theory, or from a molecule that the method binds by under 3kT. They haven't been checked against measurements, and aren't rates of growth or etching.", "tables": [{"of": "From the adsorbed complex over the saddle. The molecule can desorb instead, so this doesn't rank gases by how readily they react.", "rates": [{"celsius": 25, "log10_per_second": {"r²SCAN+rVV10": -12.7, "HSE06-D3(BJ)": -14.4, "rev-vdW-DF2": -11.8, "RPBE": null, "ωB97M-V on a cluster": -15.2}, "spread_in_decades": 3.4}, {"celsius": 250, "log10_per_second": {"r²SCAN+rVV10": -2.6, "HSE06-D3(BJ)": -3.6, "rev-vdW-DF2": -2.1, "RPBE": null, "ωB97M-V on a cluster": -4.1}, "spread_in_decades": 2.0}, {"celsius": 600, "log10_per_second": {"r²SCAN+rVV10": 2.7, "HSE06-D3(BJ)": 2.1, "rev-vdW-DF2": 3.0, "RPBE": null, "ωB97M-V on a cluster": 1.8}, "spread_in_decades": 1.2}]}, {"of": "Backwards from the path's end over the saddle. The molecule can desorb instead, so this doesn't rank gases by how readily they react.", "rates": [{"celsius": 25, "log10_per_second": {"r²SCAN+rVV10": -12.2, "HSE06-D3(BJ)": -11.4, "rev-vdW-DF2": -10.2, "RPBE": null, "ωB97M-V on a cluster": -16.3}, "spread_in_decades": 6.1}, {"celsius": 250, "log10_per_second": {"r²SCAN+rVV10": -1.9, "HSE06-D3(BJ)": -1.5, "rev-vdW-DF2": -0.8, "RPBE": null, "ωB97M-V on a cluster": -4.3}, "spread_in_decades": 3.5}, {"celsius": 600, "log10_per_second": {"r²SCAN+rVV10": 3.5, "HSE06-D3(BJ)": 3.7, "rev-vdW-DF2": 4.1, "RPBE": null, "ωB97M-V on a cluster": 2.0}, "spread_in_decades": 2.1}]}]}, "notes": ["A separate search over sites and conformers found no product of this equation alone that lies more than 0.05 eV below this path's."], "states": {"about": "All of these are r²SCAN+rVV10's, unless a key names another method. An atom's number is its place in the cell, and a bonded neighbour is any atom within about 1.3 times the sum of the covalent radii, which at a saddle can be a mere contact. Energies count from the surface before the step, with any arriving gas far away. An imaginary wavenumber is from DFT's curvature along a direction that the optimiser's model gave, so its size is roughly a lower limit. Stiff vibrations are the harmonic ones above 1300 cm⁻¹, of the atoms around the reacting bonds alone. A slab's gap and edges are those of the whole thin slab at its k-points, surface states and underside included, so they aren't the material's own. Those points omit Γ, so they can overstate even the slab's gap, and serve only to compare states. Where a molecule has no bound empty level, its LUMO is a state of its box. The dipole is the whole cell's, and is positive where its positive end is on top. Bader's charges are left out where their basins were doubtful, and on a slab with covalent bonds between like atoms, where their signs can mislead. Hirshfeld's are on another scale, and are usually several times smaller. ", "in_order": [{"state": "the surface before the step", "is": "a minimum", "lengths_Å": {"Si55–Si48": 2.36}, "stiff_vibrations_per_cm": [2058, 2072, 3801], "bonded_neighbours_Å": {"Si48": "Si35 2.35, Si55 2.36, Si40 2.39, Ge56 2.41", "Si55": "O80 1.66, Si47 2.35, Si48 2.36, Ge54 2.47"}, "hirshfeld_charges_e": {"Si48": -0.01, "Si55": 0.17}, "gap_eV": {"r²SCAN+rVV10": 1.62, "HSE06-D3(BJ)": 2.01}, "band_edges_from_the_vacuum_eV": {"r²SCAN+rVV10": {"highest_filled": -4.98, "lowest_empty": -3.36}, "HSE06-D3(BJ)": {"highest_filled": -5.2, "lowest_empty": -3.19}}, "dipole_e_Å": 0.06}, {"state": "the first arriving gas", "is": "a molecule of H₂O", "lengths_Å": {"O82–H83": 0.96}, "stiff_vibrations_per_cm": [1629, 3778, 3882], "bonded_neighbours_Å": {"O82": "H83 0.96, H84 0.96", "H83": "O82 0.96"}, "hirshfeld_charges_e": {"O82": -0.31, "H83": 0.15}, "homo_lumo_gap_eV": {"r²SCAN+rVV10": 7.19, "HSE06-D3(BJ)": 7.95}}, {"state": "the second arriving gas", "is": "a molecule of H₂O", "lengths_Å": {"O85–H86": 0.96}, "stiff_vibrations_per_cm": [1629, 3778, 3882], "bonded_neighbours_Å": {"O85": "H86 0.96, H87 0.96", "H86": "O85 0.96"}, "hirshfeld_charges_e": {"O85": -0.31, "H86": 0.15}, "homo_lumo_gap_eV": {"r²SCAN+rVV10": 7.19, "HSE06-D3(BJ)": 7.95}}, {"state": "the adsorbed complex", "is": "a minimum off the path, the lowest that was found with the gas whole, which may lie at another site", "energy_eV": -1.0, "lengths_Å": {"O85–H83": 1.9, "O82–H83": 0.98, "O85–H86": 0.97, "O82–H81": 1.72, "H86–O80": 1.97}, "bonded_neighbours_Å": {"O80": "H81 0.99, Si55 1.65", "H81": "O80 0.99", "O82": "H84 0.96, H83 0.98", "H83": "O82 0.98", "O85": "H87 0.96, H86 0.97", "H86": "O85 0.97"}, "hirshfeld_charges_e": {"O80": -0.29, "H81": 0.11, "O82": -0.25, "H83": 0.12, "O85": -0.25, "H86": 0.12}, "gap_eV": {"r²SCAN+rVV10": 1.63, "HSE06-D3(BJ)": 2.02}, "dipole_e_Å": -0.01}, {"state": "the path's start", "is": "a minimum", "energy_eV": -0.65, "lengths_Å": {"Si55–O82": 2.54, "O85–H83": 1.7, "Si48–H86": 3.48, "O82–H83": 0.99, "O85–H86": 0.97, "Si55–Si48": 2.37}}, {"state": "the saddle", "is": "a saddle", "energy_eV": 0.56, "lengths_Å": {"Si55–O82": 1.7, "O85–H83": 1.04, "Si48–H86": 1.9, "O82–H83": 1.45, "O85–H86": 1.14, "Si55–Si48": 3.48}, "angles_deg": {"H83–O82–Si55": 126, "Si48–Si55–O82": 77, "O82–H83–O85": 157, "H86–O85–H83": 93, "O85–H86–Si48": 159, "Si55–Si48–H86": 64}, "imaginary_wavenumber_per_cm": 451, "stiff_vibrations_per_cm": [1534, 1583, 2054, 2063, 2604, 3463, 3744, 3768], "bonded_neighbours_Å": {"Si48": "H86 1.90, Si35 2.35, Si40 2.37, Ge56 2.41", "Si55": "O80 1.67, O82 1.70, Ge54 2.42, Si47 2.42", "O82": "H84 0.97, Si55 1.70", "H83": "O85 1.04", "O85": "H87 0.98, H83 1.04, H86 1.14", "H86": "O85 1.14, Si48 1.90"}, "hirshfeld_charges_e": {"Si48": -0.08, "Si55": 0.28, "O82": -0.23, "H83": 0.13, "O85": -0.13, "H86": 0.06}, "gap_eV": {"r²SCAN+rVV10": 1.5, "HSE06-D3(BJ)": 1.88}, "dipole_e_Å": 0.34}, {"state": "the path's end", "is": "a minimum", "energy_eV": -0.92, "lengths_Å": {"Si55–O82": 1.67, "O85–H83": 0.97, "Si48–H86": 1.49, "O82–H83": 1.81, "O85–H86": 3.12, "Si55–Si48": 3.66}, "stiff_vibrations_per_cm": [1648, 2061, 2123, 2138, 3566, 3778, 3780, 3785], "bonded_neighbours_Å": {"Si48": "H86 1.49, Si35 2.34, Si40 2.36, Ge56 2.40", "Si55": "O80 1.66, O82 1.67, Si47 2.42, Ge54 2.44", "O82": "H84 0.97, Si55 1.67", "H83": "O85 0.97", "O85": "H87 0.96, H83 0.97", "H86": "Si48 1.49"}, "hirshfeld_charges_e": {"Si48": 0.07, "Si55": 0.31, "O82": -0.25, "H83": 0.1, "O85": -0.29, "H86": -0.08}, "gap_eV": {"r²SCAN+rVV10": 1.74, "HSE06-D3(BJ)": 2.14}, "dipole_e_Å": 0.11}, {"state": "the surface after the step", "is": "a minimum", "lengths_Å": {"Si55–O82": 1.65, "Si48–H86": 1.49, "Si55–Si48": 3.63}, "stiff_vibrations_per_cm": [2055, 2101, 2151, 3798, 3804], "bonded_neighbours_Å": {"Si48": "H86 1.49, Si35 2.34, Si40 2.36, Ge56 2.40", "Si55": "O82 1.65, O80 1.66, Si47 2.42, Ge54 2.45", "O82": "H84 0.96, Si55 1.65", "H86": "Si48 1.49"}, "hirshfeld_charges_e": {"Si48": 0.06, "Si55": 0.31, "O82": -0.29, "H86": -0.08}, "gap_eV": {"r²SCAN+rVV10": 1.74, "HSE06-D3(BJ)": 2.14}, "band_edges_from_the_vacuum_eV": {"r²SCAN+rVV10": {"highest_filled": -4.95, "lowest_empty": -3.21}, "HSE06-D3(BJ)": {"highest_filled": -5.2, "lowest_empty": -3.05}}, "dipole_e_Å": 0.09}, {"state": "the leaving gas", "is": "a molecule of H₂O", "lengths_Å": {"O85–H83": 0.96}, "stiff_vibrations_per_cm": [1636, 3786, 3889], "bonded_neighbours_Å": {"H83": "O85 0.96", "O85": "H83 0.96, H87 0.96"}, "hirshfeld_charges_e": {"H83": 0.15, "O85": -0.31}, "homo_lumo_gap_eV": {"r²SCAN+rVV10": 7.19, "HSE06-D3(BJ)": 7.96}}]}, "structures": {"about": "Positions in Å of the reacting groups and the atoms that hold them, with the vacuum along +z. The minima and saddles are r²SCAN+rVV10's. The slab is periodic in its plane, so two bonded atoms may be printed a cell apart.", "the path's start": "Si35 2.76 -0.01 12.38; Si40 0.04 2.75 12.61; Si47 -1.26 -1.46 13.95; Si48 1.45 1.26 13.86; Ge54 2.29 -2.21 15.08; Si55 0.51 -0.48 15.16; Ge56 3.28 2.17 15.14; O80 0.42 -0.28 16.83; O82 -1.36 1.15 15.68; H83 -0.85 1.83 16.19; H84 -1.77 0.62 16.37; O85 0.10 2.92 17.07; H86 1.03 2.67 17.02; H87 0.07 3.86 16.83", "the saddle": "Si35 2.68 -0.02 12.43; Si40 0.11 2.78 12.51; Si47 -1.23 -1.49 14.12; Si48 1.33 1.27 13.88; Ge54 2.46 -2.42 15.20; Si55 0.39 -1.39 15.90; Ge56 3.21 2.17 15.10; O80 -0.06 -2.46 17.11; O82 0.43 -0.09 17.00; H83 -0.11 1.24 16.77; H84 0.37 -0.46 17.89; O85 -0.29 2.11 16.25; H86 0.10 1.69 15.26; H87 -1.26 2.30 16.18", "the path's end": "Si35 2.75 -0.02 12.36; Si40 0.04 2.83 12.51; Si47 -1.27 -1.51 14.10; Si48 1.49 1.40 13.72; Ge54 2.40 -2.37 15.20; Si55 0.33 -1.30 15.91; Ge56 3.23 2.16 15.17; O80 -0.13 -2.27 17.17; O82 0.41 0.13 16.75; H83 0.19 1.91 16.49; H84 0.39 -0.04 17.69; O85 0.08 2.88 16.39; H86 0.52 0.50 14.42; H87 -0.82 3.05 16.68"}, "run_times": ["relaxations with the learned potential PET-MAD and D3(BJ) (81 atoms): 44 s on 8 vCPUs (AMD EPYC).", "search for the step's paths with the learned potential PET-MAD and D3(BJ) (87 atoms): 3,305 s on 16 vCPUs (AMD EPYC).", "starts for a second search with the learned potential PET-MAD and D3(BJ) (87 atoms): 210 s on 8 vCPUs (AMD EPYC).", "searches for saddles and their ends with a learned potential, and not DFT (87 atoms): 214 s on one shared H100.", "single points on a second search's paths with the learned potential PET-MAD and D3(BJ) (87 atoms): 118 s on 4 vCPUs (AMD EPYC).", "search for the lowest product with the learned potential PET-MAD and D3(BJ), 2 runs (84 to 87 atoms): 366 to 417 s each on 16 vCPUs (AMD EPYC).", "first guesses at the step's saddles with the learned potential PET-MAD and D3(BJ) (84 atoms): 338 s on 16 vCPUs (AMD EPYC).", "relaxations with a learned potential, and not DFT (84 atoms): 43 s on one shared H100.", "checks of the proposed structures with the learned potential PET-MAD and D3(BJ) (84 atoms): 16 s on 8 vCPUs (Intel Xeon).", "search for adsorbed complexes with the learned potential PET-MAD and D3(BJ), 2 runs (87 atoms): 795 to 925 s each on 16 vCPUs (AMD EPYC).", "single points of a molecule or a capped cluster in HSE06-D3(BJ), ωB97M-V, r²SCAN+rVV10, in a triple-zeta basis, in PySCF, 5 runs (26 to 32 atoms): 258 to 454 s each on 16 vCPUs (AMD EPYC, Intel Xeon).", "single points of a molecule or a capped cluster in HSE06-D3(BJ), ωB97M-V, r²SCAN+rVV10, in a triple-zeta basis, in PySCF, 2 runs (3 atoms): 12 to 13 s each on 8 vCPUs (AMD EPYC)."]}